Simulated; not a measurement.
{"formula": "RbIn3S5", "space_group": "P2/m", "property": "spin–orbit splittings at the band edges", "method": {"name": "r²SCAN with spin–orbit coupling", "program": "dft", "known_error": "In our tests on 11 semiconductors with no atom heavier than tellurium, r²SCAN's split-off energies were typically 5% under the measured ones (in Carrier and Wei, arXiv:cond-mat/0403409), while its gaps are usually too narrow, and its spin splittings have had only one test against measurement (Sakano et al., arXiv:1205.3005)."}, "notes": ["The bands, and so the gap, were made self-consistent with spin–orbit coupling, with no atom moved.", "The crystal has an inversion, which with time reversal keeps every level twofold, so no band's spins are split.", "Coordinates of k are in the reciprocal axes of the conventional cell.", "The remaining notes are on the crystal's structure and ground state.", "The gap in r²SCAN+rVV10 is typically 20 to 30% too narrow, by our tests."], "structure": {"cell": {"a": 12.337, "b": 3.786, "c": 15.347, "beta": 112.49}, "sites": [["Rb", "1a", 0, 0, 0], ["Rb", "2n", 0.3628, 0.5, 0.5733], ["In", "1f", 0, 0.5, 0.5], ["In", "2m", 0.0202, 0, 0.7145], ["In", "2m", 0.3821, 0, 0.0697], ["In", "2n", 0.2778, 0.5, 0.273], ["In", "2n", 0.3251, 0.5, 0.8337], ["S", "1e", 0.5, 0.5, 0], ["S", "2m", 0.1188, 0, 0.4578], ["S", "2m", 0.2289, 0, 0.897], ["S", "2m", 0.3767, 0, 0.3735], ["S", "2m", 0.434, 0, 0.7812], ["S", "2n", 0.0586, 0.5, 0.2107], ["S", "2n", 0.1439, 0.5, 0.6782], ["S", "2n", 0.2667, 0.5, 0.1069]], "relaxed_in": "r²SCAN+rVV10", "starting_structure": "a calculated one from the Materials Project"}, "values": {"r²SCAN_gap_without_the_coupling_eV": 1.62, "r²SCAN_gap_with_the_coupling_eV": 1.62, "valence_top_at": "zone-boundary point k = (0.5, 0.5, 0)", "conduction_bottom_at": "zone-boundary point k = (0.5, 0.5, −0.5)", "valence_spin_splitting_meV": 0, "valence_spin_splitting_coefficient_α_eV_Å": 0, "conduction_spin_splitting_meV": 0, "conduction_spin_splitting_coefficient_α_eV_Å": 0}, "ground_state": {"method": "r²SCAN+rVV10", "program": "dft", "energy_above_hull_meV_per_atom": 0, "magnetic_order": "none"}, "notes_on_the_results": {"notes": ["Without the coupling, neither edge is a threefold level that lies clear of the other bands, so no split-off energy is given."]}, "run_times": {"this_property": ["r²SCAN single point (27 atoms, 18 k-points): 17 s on 4 vCPUs (AMD EPYC).", "r²SCAN single point (27 atoms, 60 k-points): 21 s on 16 vCPUs (AMD EPYC).", "r²SCAN single point with band energies, 3 runs (27 atoms, 18 k-points): from 11 s (bands at 10 k-points) to 25 s (bands at 56 k-points) on 16 vCPUs (AMD EPYC), summing to 53 s.", "r²SCAN+SOC single point with band energies (27 atoms, 18 k-points, with a search for the band edges over many further k-points): 30 s on 16 vCPUs (AMD EPYC).", "Together these used 29 vCPU-minutes."]}}